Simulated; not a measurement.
{"formula": "Ru3Ge7", "space_group": "Im-3m", "property": "optical response and colour of a metal", "method": {"name": "r²SCAN", "program": "dft", "known_error": "In our tests on 21 metals, its reflectance near 633 nm missed the measured one by 4 percentage points in the median, but by 19 to 28 in copper, TiN and AuAl₂, and in an earlier test by 38 in VN."}, "notes": ["The spectrum is that of independent particles, without local fields or spin–orbit coupling. The free electrons' damping isn't calculated, but taken as 0.1 eV. The transitions between bands are smeared by 0.1 eV, and their lifetimes, which would smooth peaks and dips, are left out.", "A reflectance is a flat surface's at normal incidence, and the colour is that of its mirror reflection in daylight. They and ε are means over polarisations. The film is free-standing and has that mean ε, and the sunlight is AM1.5G. The sphere is far smaller than the wavelength, and a value for a range is a mean over photon energy. The dip is the lowest clear local minimum from 390 to 750 nm, and its place is only rough.", "The lowest plasmon is taken as the first energy at which ε₁ rises through zero with an ε₂ under 2, or under 5 if that zero is sharp. The strongest peak of energy loss can lie far higher. Over 8 eV ε₁ often grazes zero, so the plasmon can be many eV wide, and another zero could have counted. Its energy hasn't been tested against measurement."], "values": {"unscreened_plasma_energy_of_free_electrons_eV": 3.08, "lowest_plasmon_eV": 19.65, "interband_onset_eV": null, "reflectance_percent": {"450 nm": 47, "550 nm": 37, "633 nm": 36, "650 nm": 36}, "permittivity_at_633_nm": {"ε1": 6.8, "ε2": 10}, "dip_in_reflectance": {"wavelength_nm": 650, "reflectance_percent": 36}, "interband_ε2": {"0.5 eV": 58, "0.75 eV": 47, "1 eV": 41, "1.25 eV": 30, "1.5 eV": 14, "2 eV": 11, "3 eV": 24, "5 eV": 15}, "colour_CIELAB": {"L*": 69, "a*": 2, "b*": -10, "C*": 10}, "sunlight_absorbed_by_an_opaque_piece_percent": 48, "daylight_through_a_10_nm_film_percent": 35, "absorption_of_a_small_sphere_in_water_um2_per_um3": {"400 to 700 nm": 9.2, "700 to 1350 nm": 7.2}, "mean_interband_ε2_from_800_to_2500_nm": 38}, "structure": {"cell": {"a": 8.678}, "sites": [["Ru", "12e", 0.3423, 0, 0], ["Ge", "12d", 0.25, 0, 0.5], ["Ge", "16f", 0.1609, 0.1609, 0.1609]], "relaxed_in": "r²SCAN", "starting_structure": "a calculated one from the Alexandria database"}, "ground_state": {"method": "r²SCAN", "program": "dft", "energy_above_hull_meV_per_atom": 88, "magnetic_order": "none"}, "notes_on_the_results": {"notes": ["The mean ε₁ first rises through zero at 1.63 eV, but with an ε₂ of 12 that is too damped to count as a plasmon. The lowest zero that is sharp, or has little loss, is the plasmon at 19.65 eV.", "Up to 8 eV, the mean ε₂ of the transitions between bands has local peaks of 24 at 3.1 eV and 19 at 5.4 eV. It is already over 1 at 0.3 eV, the lowest energy that is looked at, so no onset is given. A clear window, in which it stays under 1 just above the plasmon, is looked for only where the plasmon lies under 5 eV.", "Between 0.5 and 5 eV, a small sphere of it in water absorbs with its most prominent peak at 1.80 eV, where its cross-section for each volume is 14 μm² per μm³ and ε is 2.3 + 11i. By 5 eV that cross-section has risen further, to 29. The sphere's plasmon needs ε₁ near −3.5 and a small ε₂."]}, "run_times": {"this_property": ["r²SCAN single point with independent-particle optics (20 atoms, 6×6×6 k-mesh, 277 bands, k·p interpolation between the k-points): 1.7 min on 4 vCPUs (AMD EPYC 9R45)."]}}